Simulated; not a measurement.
{"formula": "CrCo2Zn2", "space_group": "I4/mmm", "property": "magnetic ordering temperature, exchange couplings and magnons", "method": {"name": "r²SCAN linear response, with a classical Monte Carlo", "program": "The DFT code and UppASD 6.0.2"}, "notes": ["These values belong to the calculated collinear order, which may well not be the real one, and another order would have others.", "The spins are turned slightly, with all the electrons free to relax, and the energy is mapped on E = −Σ J e·e over pairs of unit vectors, so a positive J favours parallel spins.", "The Curie–Weiss temperature is much rougher than an ordering temperature, and can have the wrong sign where couplings compete.", "A coupling's neighbours are the number of such pairs that an atom of its first site has, on average.", "The remaining notes are on the crystal's structure and ground state.", "r²SCAN puts the magnetic metals Cr, Fe and Co too low in energy beside many of their compounds, so one that has been made can seem unstable, most of all where that element is among its competing phases.", "r²SCAN can give a metal moments that are too large, or that the real one lacks, and can choose the wrong order."], "caution": "Some of these results are doubtful; see the notes after them.", "structure": {"cell": {"a": 2.872, "c": 14.521}, "sites": [["Cr", "2a", 0, 0, 0], ["Co", "4e", 0, 0, 0.4075], ["Zn", "4e", 0, 0, 0.1916]], "relaxed_in": "r²SCAN", "starting_structure": "a calculated one from the Alexandria database"}, "values": {"neel_temperature_K": 316, "mean_field_temperature_K": 428, "curie_weiss_temperature_K": 246, "model_keeps_the_order": true, "magnon_bandwidth_meV": 289, "fastest_magnon_speed_km_per_s": 25, "slowest_magnon_speed_km_per_s": 18, "mean_spins_with_what_they_induce_μB": {"Cr": 1.39, "Co": 1.16}, "chief_couplings": [{"pair": "Cr–Co", "distance_Å": 2.43, "neighbours": 8, "spins": "parallel", "J_meV": 13.2}, {"pair": "Cr–Co", "distance_Å": 5.92, "neighbours": 2, "spins": "opposed", "J_meV": 3.5}, {"pair": "Co–Co", "distance_Å": 2.69, "neighbours": 1, "spins": "parallel", "J_meV": -3.5}, {"pair": "Co–Co", "distance_Å": 2.87, "neighbours": 4, "spins": "parallel", "J_meV": 5.6}, {"pair": "Co–Co", "distance_Å": 3.93, "neighbours": 4, "spins": "parallel", "J_meV": 0.16}, {"pair": "Co–Co", "distance_Å": 4.06, "neighbours": 4, "spins": "parallel", "J_meV": -6.7}, {"pair": "Co–Co", "distance_Å": 4.87, "neighbours": 4, "spins": "parallel", "J_meV": -1.8}, {"pair": "Co–Co", "distance_Å": 5.0, "neighbours": 4, "spins": "opposed", "J_meV": -10.1}, {"pair": "Cr–Cr", "distance_Å": 2.87, "neighbours": 4, "spins": "parallel", "J_meV": 8.8}, {"pair": "Cr–Cr", "distance_Å": 4.06, "neighbours": 4, "spins": "parallel", "J_meV": 0.38}]}, "ground_state": {"method": "r²SCAN", "program": "dft", "energy_above_hull_meV_per_atom": 133, "magnetic_order": "antiferromagnetic"}, "notes_on_the_results": {"notes": ["In this calculation it is a metal.", "All of one atom's couplings add up to: Cr +144, Co +87.0 meV. In such a sum each counts as positive where it favours this order. The model fades them out between 12 and 24 Å, and each sum is of the faded ones, though the chief couplings are given whole. In the model, parallel spins lie 26 meV per spin above this order, with the structure held.", "In the model this order is stable against every small turn, so no spiral, canting or other order lies lower.", "Pairs with the small moments of Co carry 90% of the couplings. Such moments change their size as they turn, which the model leaves out, so the temperatures are rough. Couplings that oppose this order cancel 39% of those that favour it. The Monte Carlo's figure is sensitive to errors in that share.", "The magnons are from linear spin-wave theory without anisotropy. The higher magnons would be broadened by the electrons' spin flips.", "The response is on a k-mesh of 784 points, with a smearing of 0.1 eV.", "A metal's distant couplings converge slowly. In our test on 142 metals of up to 16 atoms, by the force theorem, a k-mesh 1.5 times as fine, with the couplings faded out by 36 Å, changed the mean-field temperature by a median 1%. It changed those stiffnesses and magnon speeds that we would give as values by a median 3%, and one in ten by over 14%, and it reversed the order's stability against small turns in 9 of the metals."]}, "run_times": {"this_property": ["r²SCAN single point (10 atoms, 128 k-points, spin-polarised, light settings): 6 s on 4 vCPUs (AMD EPYC).", "r²SCAN single point with exchange couplings (10 atoms, 784 k-points, spin-polarised): 8.9 min on 8 vCPUs (Intel Xeon).", "UppASD, classical Heisenberg Monte Carlo temperature scan with the model's ground state and spin waves (6 spins and 8,696 couplings per cell, supercells of some thousands of spins): 14 min on 4 vCPUs (AMD EPYC).", "Together these used 2.1 vCPU-hours."]}}